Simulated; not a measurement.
{"formula": "CsCuVCl6", "space_group": "C2", "property": "magnetic ground state among collinear orders", "method": {"name": "r²SCAN+U+rVV10 (U = 1 eV on V)", "program": "dft", "known_error": "On oxides and halides with a U in our tests, it told rightly whether a magnet has a net moment or is an antiferromagnet in 158 of 184, missed measured ordered moments by 0.3 μB on average, and gave an order to 10 of 11 that really have none. Its competing phases and elements may have used any of our builds. Put on one zero, their energies agreed within 0.13 meV per atom in nine of ten, but about one magnetic run in fifty ended in another state."}, "notes": ["The moments are spins alone, and a site's is that within a sphere whose radius is about 0.4 of its atom's shortest bond.", "A label such as Cl1 counts that element's sites, in the structure's order.", "r²SCAN binds monovalent Cu in halides too weakly against divalent Cu and the metal, by 0.3 to 0.5 eV for each Cu atom in our tests against measurement. So it makes the real CuCl, CuBr and CuI unstable, and halides with less Cu too stable.", "With a U, an order of the d orbitals can distort a crystal far more than it really does."], "caution": "Some of these results are doubtful; see the notes after them.", "structure": {"cell": {"a": 6.557, "b": 10.383, "c": 7.722, "beta": 94.58}, "sites": [["Cs", "2a", 0, 0, 0], ["Cu", "2b", 0, 0.7063, 0.5], ["V", "2b", 0, 0.3609, 0.5], ["Cl", "4c", 0.1254, 0.5434, 0.6781], ["Cl", "4c", 0.1633, 0.2264, 0.7035], ["Cl", "4c", 0.1913, 0.8582, 0.6545]], "relaxed_in": "r²SCAN+U+rVV10 (U = 1 eV on V)", "starting_structure": "a calculated one from the Alexandria database"}, "values": {"magnetic_order": "ferrimagnetic", "kind_of_order_is_decided_in_this_method": false, "net_moment_μB_per_formula_unit": 1.0, "magnetisation_T": 0.044, "site_moments_μB": {"Cu": -0.57, "V": 1.72, "Cl1": -0.09, "Cl3": -0.08}, "list_of_orders": [{"order": "spins opposed in none of the V–V pairs at 6.14 Å and all at 7.72 Å", "energy_meV_per_magnetic_atom": -0.1}, {"order": "spins opposed in none of the V–V pairs at 6.14 Å and half at 7.72 Å", "energy_meV_per_magnetic_atom": 0.0}, {"order": "parallel spins on V with Cu opposed", "energy_meV_per_magnetic_atom": 0}, {"order": "spins opposed in all of the V–V pairs at 6.14 Å and all at 7.72 Å", "energy_meV_per_magnetic_atom": 0.6}]}, "ground_state": {"method": "r²SCAN+U+rVV10", "program": "dft", "energy_above_hull_meV_per_atom": 50}, "notes_on_the_results": {"notes": ["By their coarse meshes of k-points, the list's energies can be several meV off.", "The lowest orders that were compared lie within 1 meV per magnetic atom of each other, so in this method the crystal would order only below about 10 K, if at all, unless other pairs of spins couple more strongly.", "The crystal's relaxation began in space group P312 with 9 atoms in the primitive cell, and didn't keep that symmetry.", "The magnetic order is undecided, since the lowest states are too close to rank with confidence. One of them has opposed spins and no net moment, and the values are for another. Spins are opposed in all of the Cu–V pairs at 3.59 Å and in all at 3.65 Å.", "No state is clearly lower than this one, of those found from ten collinear starts. The list's distances and energies, per Cu or V atom, are from rougher runs with fewer k-points, on the structure relaxed from parallel spins. With the full k-points, and relaxed only where that promised a gain, the best other state lies 0.1 meV per Cu or V atom lower. That is so slight that the state that parallel spins led to is shown by convention. In the rougher runs, an opposed order at +0.6 meV per Cu or V atom has a gap in r²SCAN+U+rVV10 that is 0.07 eV wider than parallel spins'. The list leaves out further states, from +0.7 up.", "The electrons with a U may settle in several states, and this is the lowest that a search found in this cell. The orbitals with a U have less symmetry than the starting structure, and the atoms were free to follow. A run that starts from free atoms' orbitals, with high parallel spins, ends instead in a metal. That lies 22 meV per atom above the lowest state that a search of the orbitals finds, with both on a starting guess that a learned potential had relaxed and DFT hadn't.", "The crystal has moments on Cu, which has no U, and in our tests on such compounds the gap in r²SCAN+U+rVV10 was typically a third of HSE06's."]}}